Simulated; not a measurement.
{"formula": "Ra5Po4S", "space_group": "Immm", "property": "relaxed structure and formation energy", "method": {"name": "r²SCAN+rVV10", "program": "our DFT code", "known_error": "On compounds with a large volume per atom in our tests, it missed measured formation enthalpies by 0.06 eV per atom and volumes by 1.7% on average."}, "notes": ["A learned potential took the relaxation's first steps, and DFT finished it. No distortion of lower symmetry was looked for, except any that an order of spins or orbitals brings, so the crystal may be unstable against one.", "The values with spin–orbit coupling rest on a further run, with no atom moved. All the others leave it out. In our tests on six compounds, our DFT code and VASP differed by 0.01 eV per atom on average in the coupling's effect on the formation energy.", "The hull is built from a list of measured and predicted phases of these elements, in the same method. Most of those were relaxed by a learned potential and then loosely by DFT, which in a few left the potential's cell as it was.", "Without spin–orbit coupling, which lowers free atoms of Tl, Pb, Bi and Po, the cohesive energy is too high.", "The density takes Po's mass number as 209.", "A label such as Ra1 counts that element's sites, in the structure's order.", "Our list of phases has no other structure of this formula, so none was compared.", "Nearly all the compounds of Po and Ra from which the hull is built are copies of like elements' compounds, so a missing competing phase is likelier than usual.", "Polonium and radium have no stable isotopes, so this crystal is radioactive.", "Without spin–orbit coupling, the gap in r²SCAN+rVV10 of a compound of Pb, Bi or Po can be far wider than the real one, as it is in PbTe and Bi₂Te₃.", "With spin–orbit coupling a gap in r²SCAN+rVV10 is usually too narrow, so it needn't be nearer the real one than the gap without."], "structure": {"cell": {"a": 5.053, "b": 7.232, "c": 25.536}, "sites": [["Ra", "2a", 0, 0, 0], ["Ra", "4i", 0, 0, 0.203], ["Ra", "4i", 0, 0, 0.4123], ["Po", "4j", 0.5, 0, 0.0999], ["Po", "4j", 0.5, 0, 0.3063], ["S", "2d", 0.5, 0, 0.5]], "relaxed_in": "r²SCAN+rVV10", "before_relaxation": {"source": "a guess, made by putting other elements into another crystal's structure, with its cell estimated from like compounds, by learned potentials and a fit to DFT's volumes", "space_group": "Immm", "cell": {"a": 5.075, "b": 7.259, "c": 25.493}, "sites": [["Ra", "2a", 0, 0, 0], ["Ra", "4i", 0, 0, 0.2016], ["Ra", "4i", 0, 0, 0.4098], ["Po", "4j", 0.5, 0, 0.0989], ["Po", "4j", 0.5, 0, 0.3065], ["S", "2d", 0.5, 0, 0.5]]}}, "values": {"formation_energy_eV_per_atom": -1.824, "energy_above_hull_meV_per_atom": 38, "cohesive_energy_eV_per_atom": 3.95, "band_gap_eV": 1.91, "gap_is_direct": false, "least_direct_gap_eV": 2.02, "density_g_per_cm3": 7.11, "volume_Å3_per_atom": 46.65, "magnetic_order": "none", "formation_energy_with_spin_orbit_eV_per_atom": -1.753, "band_gap_with_spin_orbit_eV": 1.26, "least_direct_gap_with_spin_orbit_eV": 1.43, "dimensions_of_bonding": 3, "is_polar": false, "nearest_neighbours_Å": {"Ra–S": 3.38, "Ra–Po": 3.59}, "neighbours": {"Ra1": "4 Po at 3.59 Å and 2 S at 3.62 Å", "Ra2": "6 Po (2 at 3.62 and 4 at 3.65 Å) [octahedron]", "Ra3": "2 S at 3.38 Å and 4 Po (2 at 3.63 and 2 at 3.70 Å)", "Po1": "6 Ra (2 at 3.59, 2 at 3.63 and 2 at 3.65 Å) [octahedron, angles 87 to 94°]", "Po2": "6 Ra (2 at 3.62, 2 at 3.65 and 2 at 3.70 Å) [octahedron, angles 86 to 93°]", "S": "6 Ra (4 at 3.38 and 2 at 3.62 Å) [SRa₆ octahedron, angles 83 to 97°]"}, "lowest_mixture_of_other_formulas": [{"formula": "RaPo", "space_group": "Fm-3m", "share_of_atoms": 0.8, "formation_energy_eV_per_atom": -1.755, "structure_is_by_analogy": true}, {"formula": "RaS", "space_group": "Fm-3m", "share_of_atoms": 0.2, "formation_energy_eV_per_atom": -2.289, "structure_is_by_analogy": true}], "energy_above_that_mixture_meV_per_atom": 38}, "notes_on_the_results": {"notes": ["The formation energy is relative to bcc Ra, simple cubic Po and orthorhombic S₈.", "The relaxed crystal is itself among the listed phases, one built by analogy with a form of Ba₅Te₄S.", "No moments survive from a start with parallel spins.", "The band gap is indirect, from Γ to the zone-boundary point k = (0.5, 0, 0.5). The least direct gap lies at the zone-boundary point k = (0, 0, 1). Here k is in the reciprocal axes of the conventional cell."]}, "run_times": {"relaxation_and_ground_state": ["The learned potential PET-MAD, first guess at the structure, which DFT may not use (10 atoms): 12 s on 4 vCPUs (AMD EPYC).", "Our DFT code, r²SCAN+rVV10 single point, 2 runs (10 atoms): 45 s (15 k-points) and 1.8 min (25 k-points, spin-polarised) on 4 vCPUs (Intel Xeon).", "Our DFT code, r²SCAN+rVV10 relaxation (10 atoms, 25 k-points, 13 steps): 9.6 min on 4 vCPUs (Intel Xeon).", "Our DFT code, r²SCAN+rVV10 relaxation (10 atoms, 96 k-points, 2 steps): 43 s on 16 vCPUs (Intel Xeon).", "Our DFT code, r²SCAN+rVV10 single point with band energies (10 atoms, 25 k-points, bands at 36 k-points): 25 s on 16 vCPUs (Intel Xeon).", "Our DFT code, r²SCAN+rVV10 single point with band energies (10 atoms, 25 k-points, bands at 14 k-points): 69 s on 4 vCPUs (Intel Xeon).", "Our DFT code, r²SCAN+rVV10+SOC single point with band energies, 2 runs (10 atoms, 15 k-points): 1.7 min (bands at 9 k-points) and 57 min (with a search for the band edges over many further k-points) on 16 vCPUs (Intel Xeon).", "Together these used 17 vCPU-hours."]}}